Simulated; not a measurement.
{"material": "ZnO with Ga on 12.5% of the cation sites and compensating vacancies on 6.25% of the cation sites, stress-free", "series": ["ZnO with 6 X on cation sites and 3 cation vacancies, in a cell of 48 formula units, stress-free: the element X changes", "ZnO with 2n Ga on cation sites and n cation vacancies, in a cell of 48 formula units, stress-free: the number n changes"], "method": "Plane-wave PAW DFT in our DFT code, with static nuclei, in a neutral periodic cell of 48 formula units, Zn39Ga6O48. Structures were searched with the learned potential PET-MAD, which also proposed the steps, and relaxed on r²SCAN+rVV10's forces at the k-point (¼, ¼, ¼). Values in r²SCAN, PBEsol and LDA are each relaxed again in that functional, on its own lattice, and HSE06's are single points on the r²SCAN+rVV10 structures. Energies, gaps and charges are taken on four k-points that include Γ, after a search for lower electronic states, which also tries spin in the main method, and in the others if the gap is narrow. A gap is between the last filled and the first empty level there, a defect's included. The smooth cutoff is centred at 570 eV, or 510 eV in HSE06. The cell's size and c/a are free, and it keeps its hexagonal or cubic shape. The cations are in one fixed quasi-random arrangement. Coordinations are Hoppe's effective ones, with their weighted bond lengths. PET-MAD tried each compensating vacancy or guest anion on each site in turn, separately in each stress-free phase. The layered structure is the wurtzite's own cell, relaxed with each column's mean buckling held at zero, so it needn't be a minimum. Rock salt and zinc blende have a quasi-random arrangement of their own. Two cells' levels are lined up by the mean electrostatic potential at their O atoms. There is no vibrational, surface or interface energy.", "known_errors": ["The checks against measurements give mean differences, for r²SCAN+rVV10 unless another method is named. Our marks were set beforehand. A value's is in brackets, and changes between compositions or stresses have to be within 50% of their size, with 80% going the right way.", "The lattice constant a, against AlScN and GaScN films: 0.8% off on 13 values (mark 1%); the changes are 31% off; 9 of 9 go the right way. This met our marks.", "The ratio c/a, against AlScN, AlBN, GaScN and ZnMgO films: 0.9% off on 20 values (mark 1.5%); the changes are 33% off; 12 of 12 go the right way. This met our marks.", "The HSE06 gap, against AlScN, AlBN, AlYN and ZnMgO films: 12% off on 13 values (mark 10%); the changes are 39% off; 7 of 8 go the right way. This missed our marks.", "The dopant's share past which rock salt is lower than wurtzite, against where it first appears in films: 33% off on 4 values (mark 25%). This missed our marks. It's 49% against 35 to 40% in AlScN, 37% against 58% in ZnMgO, and 19% against 30% in AlCrN.", "Other dopants weren't checked, nor the effects of vacancies or strain.", "VASP's r²SCAN+rVV10 differs by 1% on 7 energies (of 339 meV per formula unit on average).", "In undoped crystals, on 33 energies (of 350 meV per formula unit on average), the differences from the RPA are 3% for r²SCAN+rVV10, 5% for r²SCAN, 9% for PBEsol, 6% for LDA and 4% for HSE06.", "A doped cell's stress-free phases are searched twice, the second time harder. So a lower form may remain.", "Another quasi-random arrangement of the dopants changed 36 energies between phases by 5% on average, and 27 meV per formula unit at most."], "energy_over_the_wurtzite_phase_meV_per_formula_unit": {"layered hexagonal (held flat)": {"r²SCAN+rVV10": 63.0, "r²SCAN": 74.8, "PBEsol": 76.5, "LDA": 74.1, "HSE06": 87.1, "methods_agree_on_the_sign": "yes"}, "rock salt": {"r²SCAN+rVV10": 68.3, "r²SCAN": 120.4, "PBEsol": 131.1, "LDA": 113.8, "HSE06": 176.1, "methods_agree_on_the_sign": "yes"}, "zinc blende": {"r²SCAN+rVV10": 26.2, "r²SCAN": 26.3, "PBEsol": 22.8, "LDA": 23.0, "HSE06": 30.9, "methods_agree_on_the_sign": "yes"}}, "lowest_of_these": {"r²SCAN+rVV10": "wurtzite", "r²SCAN": "wurtzite", "PBEsol": "wurtzite", "LDA": "wurtzite", "HSE06": "wurtzite"}, "changes": {"from": "ZnO, stress-free", "the layered hexagonal (held flat) phase's energy over the wurtzite phase's, in meV per formula unit": {"r²SCAN+rVV10": -44.6, "r²SCAN": -44.0, "PBEsol": -45.2, "LDA": -50.3, "HSE06": -44.1, "methods_agree_on_the_sign": "yes"}, "the rock salt phase's energy over the wurtzite phase's, in meV per formula unit": {"r²SCAN+rVV10": -83.4, "r²SCAN": -85.5, "PBEsol": -93.1, "LDA": -102.9, "HSE06": -87.3, "methods_agree_on_the_sign": "yes"}, "the zinc blende phase's energy over the wurtzite phase's, in meV per formula unit": {"r²SCAN+rVV10": 8.8, "r²SCAN": 8.3, "PBEsol": 8.8, "LDA": 9.8, "HSE06": 8.0, "methods_agree_on_the_sign": "yes"}, "the wurtzite phase's gap, in eV": {"r²SCAN+rVV10": 0.02, "r²SCAN": -0.01, "PBEsol": 0.01, "LDA": 0.01, "HSE06": -0.06, "methods_agree_on_the_sign": "too close to tell"}, "the wurtzite phase's last filled and first empty levels, in eV": {"HSE06": [0.19, 0.14]}}, "phases": {"wurtzite": {"search": "PET-MAD relaxed 250 starts, of which 215 kept this phase, and r²SCAN+rVV10 refined 18.", "r²SCAN+rVV10": {"a_A": 3.228, "c_A": 5.157, "c_over_a": 1.598, "mean_u": 0.3882, "least_and_most_buckling_of_a_column_A": [-0.03, 0.69], "volume_per_cation_site_A3": 23.26, "by_element": {"Zn": {"coordination": 3.9, "bond_A": 1.963, "bader_charge_e": 1.29}, "Ga": {"coordination": 4.0, "bond_A": 1.866, "bader_charge_e": 1.92}, "O": {"coordination": 3.7, "bond_A": 1.946, "bader_charge_e": -1.29}}}, "r²SCAN": {"a_A": 3.239, "c_A": 5.178}, "PBEsol": {"a_A": 3.234, "c_A": 5.182}, "LDA": {"a_A": 3.192, "c_A": 5.119}, "gap_eV": {"r²SCAN+rVV10": 1.23, "r²SCAN": 1.25, "PBEsol": 0.73, "LDA": 0.82, "HSE06": 2.51}, "lowest_sites_found": [{"what": "cation vacancy", "bonded_sites": ["O", "O", "O", "O"], "nearest_dopant_A": 3.2, "nearest_vacancy_A": 5.6}, {"what": "cation vacancy", "bonded_sites": ["O", "O", "O", "O"], "nearest_dopant_A": 3.2, "nearest_vacancy_A": 3.2}, {"what": "cation vacancy", "bonded_sites": ["O", "O", "O", "O"], "nearest_dopant_A": 3.2, "nearest_vacancy_A": 3.2}]}, "layered hexagonal (held flat)": {"r²SCAN+rVV10": {"a_A": 3.396, "c_A": 4.432, "c_over_a": 1.305, "mean_u": 0.5, "least_and_most_buckling_of_a_column_A": [0.0, 0.0], "volume_per_cation_site_A3": 22.13, "by_element": {"Zn": {"coordination": 4.3, "bond_A": 2.013, "bader_charge_e": 1.31}, "Ga": {"coordination": 4.4, "bond_A": 1.907, "bader_charge_e": 1.95}, "O": {"coordination": 4.1, "bond_A": 1.995, "bader_charge_e": -1.31}}}, "r²SCAN": {"a_A": 3.404, "c_A": 4.455}, "PBEsol": {"a_A": 3.399, "c_A": 4.462}, "LDA": {"a_A": 3.36, "c_A": 4.401}, "gap_eV": {"r²SCAN+rVV10": 1.48, "r²SCAN": 1.53, "PBEsol": 0.97, "LDA": 1.09, "HSE06": 2.8}, "last_filled_and_first_empty_levels'_shifts_from_the_wurtzite_phase_eV": {"HSE06": [-0.25, 0.03]}}, "rock salt": {"search": "PET-MAD relaxed 211 starts, of which 211 kept this phase, and r²SCAN+rVV10 refined 11.", "r²SCAN+rVV10": {"a_A": 4.239, "volume_per_cation_site_A3": 19.04, "by_element": {"Zn": {"coordination": 5.7, "bond_A": 2.109, "bader_charge_e": 1.34}, "Ga": {"coordination": 5.8, "bond_A": 2.004, "bader_charge_e": 1.97}, "O": {"coordination": 5.4, "bond_A": 2.092, "bader_charge_e": -1.33}}}, "r²SCAN": {"a_A": 4.252}, "PBEsol": {"a_A": 4.252}, "LDA": {"a_A": 4.201}, "gap_eV": {"r²SCAN+rVV10": 1.64, "r²SCAN": 1.65, "PBEsol": 0.98, "LDA": 1.2, "HSE06": 2.87}, "last_filled_and_first_empty_levels'_shifts_from_the_wurtzite_phase_eV": {"HSE06": [-0.1, 0.26]}, "lowest_sites_found": [{"what": "cation vacancy", "bonded_sites": ["O", "O", "O", "O", "O", "O"], "nearest_dopant_A": 3.0, "nearest_vacancy_A": 3.0}, {"what": "cation vacancy", "bonded_sites": ["O", "O", "O", "O", "O", "O"], "nearest_dopant_A": 3.0, "nearest_vacancy_A": 3.0}, {"what": "cation vacancy", "bonded_sites": ["O", "O", "O", "O", "O", "O"], "nearest_dopant_A": 3.0, "nearest_vacancy_A": 3.0}]}, "zinc blende": {"search": "PET-MAD relaxed 211 starts, of which 211 kept this phase, and r²SCAN+rVV10 refined 14.", "r²SCAN+rVV10": {"a_A": 4.532, "volume_per_cation_site_A3": 23.27, "by_element": {"Zn": {"coordination": 3.9, "bond_A": 1.96, "bader_charge_e": 1.29}, "Ga": {"coordination": 3.9, "bond_A": 1.855, "bader_charge_e": 1.91}, "O": {"coordination": 3.7, "bond_A": 1.942, "bader_charge_e": -1.28}}}, "r²SCAN": {"a_A": 4.547}, "PBEsol": {"a_A": 4.543}, "LDA": {"a_A": 4.487}, "gap_eV": {"r²SCAN+rVV10": 1.09, "r²SCAN": 1.13, "PBEsol": 0.63, "LDA": 0.7, "HSE06": 2.33}, "last_filled_and_first_empty_levels'_shifts_from_the_wurtzite_phase_eV": {"HSE06": [0.06, -0.12]}, "lowest_sites_found": [{"what": "cation vacancy", "bonded_sites": ["O", "O", "O", "O"], "nearest_dopant_A": 3.2, "nearest_vacancy_A": 4.5}, {"what": "cation vacancy", "bonded_sites": ["O", "O", "O", "O"], "nearest_dopant_A": 3.2, "nearest_vacancy_A": 4.5}, {"what": "cation vacancy", "bonded_sites": ["O", "O", "O", "O"], "nearest_dopant_A": 3.2, "nearest_vacancy_A": 7.2}]}}, "r²SCAN+rVV10_structure_of_the_wurtzite_phase": {"cell_A": [[9.683, 0.0, 0.0], [0.0, 11.181, 0.0], [0.0, 0.0, 10.313]], "fractional_positions": {"Zn": "0.0008 0.9992 0.0016; 0.1660 0.2501 0.0049; 0.9965 0.1660 0.2544; 0.1717 0.4169 0.2482; 0.0017 0.9985 0.5024; 0.1664 0.2499 0.4985; 0.0017 0.1680 0.7514; 0.1606 0.4155 0.7540; 0.9994 0.4999 0.0006; 0.1650 0.7502 0.9961; 0.0054 0.6668 0.2548; 0.1643 0.9137 0.2566; 0.9956 0.5047 0.4973; 0.0004 0.6669 0.7438; 0.1650 0.9158 0.7479; 0.3318 0.0014 0.0061; 0.4989 0.2564 0.0018; 0.3365 0.1683 0.2469; 0.5050 0.2495 0.4954; 0.3330 0.1678 0.7549; 0.3395 0.4940 0.0037; 0.5007 0.7507 0.0025; 0.3279 0.6645 0.2538; 0.5012 0.9155 0.2517; 0.4980 0.7459 0.4988; 0.5002 0.9181 0.7534; 0.6663 0.0003 0.0046; 0.8332 0.2500 0.9994; 0.6611 0.1698 0.2479; 0.6689 0.9987 0.5004; 0.8314 0.2523 0.5003; 0.6709 0.1644 0.7549; 0.8333 0.4166 0.7484; 0.6606 0.4973 0.9885; 0.8333 0.7481 0.9990; 0.8344 0.9144 0.2536; 0.8397 0.7476 0.4985; 0.6687 0.6673 0.7489; 0.8341 0.9169 0.7523", "Ga": "0.3309 0.0003 0.4997; 0.5045 0.4166 0.7155; 0.3329 0.5034 0.4984; 0.3305 0.6716 0.7531; 0.8301 0.4199 0.2518; 0.6686 0.6635 0.2533", "O": "0.9982 0.0002 0.1925; 0.1639 0.2482 0.1963; 0.0005 0.1672 0.4441; 0.1774 0.4197 0.4454; 0.0003 0.0011 0.6940; 0.1696 0.2514 0.6900; 0.0002 0.1666 0.9427; 0.1663 0.4158 0.9416; 0.9937 0.4945 0.1928; 0.1660 0.7521 0.1860; 0.9951 0.6635 0.4372; 0.1738 0.9331 0.4424; 0.9998 0.4989 0.6889; 0.1732 0.7478 0.7116; 0.9988 0.6652 0.9395; 0.1682 0.9186 0.9402; 0.3336 0.9961 0.1957; 0.4987 0.2434 0.1862; 0.3364 0.1602 0.4450; 0.4857 0.4148 0.5217; 0.3345 0.0015 0.6824; 0.5026 0.2474 0.6998; 0.3314 0.1662 0.9428; 0.4946 0.4155 0.9142; 0.3210 0.5075 0.1846; 0.5080 0.7447 0.1941; 0.3431 0.6545 0.4411; 0.4905 0.9209 0.4472; 0.3290 0.5120 0.6947; 0.4906 0.7476 0.6942; 0.3369 0.6657 0.9340; 0.4980 0.9171 0.9426; 0.6679 0.9982 0.1955; 0.8314 0.2596 0.1928; 0.6669 0.1646 0.4404; 0.8494 0.4078 0.4260; 0.6652 0.9982 0.6918; 0.8341 0.2490 0.6912; 0.6667 0.1659 0.9443; 0.8338 0.4154 0.9420; 0.6894 0.5125 0.1829; 0.8271 0.7467 0.1915; 0.6666 0.6907 0.4264; 0.8351 0.9191 0.4435; 0.6651 0.5004 0.7168; 0.8321 0.7515 0.6910; 0.6643 0.6688 0.9416; 0.8326 0.9164 0.9433"}}, "run_times": ["one phase's search with PET-MAD, and its r²SCAN+rVV10 relaxations in our DFT code, 6 runs (93 atoms): 638 to 1,875 s each on 8 vCPUs (AMD EPYC 9755, Intel Xeon).", "one route's r²SCAN+rVV10 relaxations and elastic bands in our DFT code, with starts and steps from PET-MAD (93 atoms): 600 s on 8 vCPUs (AMD EPYC 9755).", "r²SCAN+rVV10 single points in our DFT code, with a search for lower electronic states and Bader charges (93 atoms): 615 s on 8 vCPUs (AMD EPYC 9755).", "the phases, bands and saddle relaxed again in r²SCAN, in our DFT code, with steps from PET-MAD (93 atoms): 645 s on 8 vCPUs (AMD EPYC 9755).", "r²SCAN single points in our DFT code, with a search for lower electronic states (93 atoms): 164 s on 8 vCPUs (AMD EPYC 9755).", "the phases, bands and saddle relaxed again in PBEsol, in our DFT code, with steps from PET-MAD (93 atoms): 486 s on 8 vCPUs (AMD EPYC 9755).", "PBEsol single points in our DFT code, with a search for lower electronic states (93 atoms): 384 s on 8 vCPUs (AMD EPYC 9755).", "the phases, bands and saddle relaxed again in LDA, in our DFT code, with steps from PET-MAD (93 atoms): 381 s on 8 vCPUs (AMD EPYC 9755).", "LDA single points in our DFT code, with a search for lower electronic states (93 atoms): 158 s on 8 vCPUs (AMD EPYC 9755).", "HSE06 single points in our DFT code, with a search for lower electronic states (93 atoms): 40 s on one H100."]}